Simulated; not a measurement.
{"formula": "YIrSi3", "space_group": "I4mm", "property": "optical response and colour of a metal", "method": {"name": "r²SCAN", "program": "dft", "known_error": "In our tests on 21 metals, its reflectance near 633 nm missed the measured one by 4 percentage points in the median, but by 19 to 28 in copper, TiN and AuAl₂, and in an earlier test by 38 in VN."}, "notes": ["The spectrum is that of independent particles, without local fields or spin–orbit coupling. The free electrons' damping isn't calculated, but taken as 0.1 eV. The transitions between bands are smeared by 0.1 eV, and their lifetimes, which would smooth peaks and dips, are left out.", "A reflectance is a flat surface's at normal incidence, and the colour is that of its mirror reflection in daylight. They and ε are means over polarisations. The film is free-standing and has that mean ε, and the sunlight is AM1.5G. The sphere is far smaller than the wavelength, and a value for a range is a mean over photon energy.", "The lowest plasmon is taken as the first energy at which ε₁ rises through zero with an ε₂ under 2, or under 5 if that zero is sharp. The strongest peak of energy loss can lie far higher. Over 8 eV ε₁ often grazes zero, so the plasmon can be many eV wide, and another zero could have counted. Its energy hasn't been tested against measurement."], "values": {"unscreened_plasma_energy_of_free_electrons_eV": 4.2, "polarisation_of_plasmon_and_onset": "none, as they are those of the mean ε", "lowest_plasmon_eV": 18.65, "interband_onset_eV": null, "reflectance_percent": {"450 nm": 55, "550 nm": 53, "633 nm": 56, "650 nm": 56}, "permittivity_at_633_nm": {"ε1": 0.7, "ε2": 25}, "interband_ε2": {"0.5 eV": 25, "0.75 eV": 27, "1 eV": 34, "1.25 eV": 24, "1.5 eV": 25, "2 eV": 24, "3 eV": 17, "5 eV": 8.1}, "colour_CIELAB": {"L*": 78, "a*": 3, "b*": -1, "C*": 3}, "sunlight_absorbed_by_an_opaque_piece_percent": 44, "daylight_through_a_10_nm_film_percent": 21, "width_of_hyperbolic_range_eV": 0.0, "absorption_of_a_small_sphere_in_water_um2_per_um3": {"400 to 700 nm": 11, "700 to 1350 nm": 4.6}, "mean_interband_ε2_from_800_to_2500_nm": 27}, "structure": {"cell": {"a": 4.174, "c": 9.784}, "sites": [["Y", "2a", 0, 0, 0], ["Ir", "2a", 0, 0, 0.3452], ["Si", "2a", 0, 0, 0.5827], ["Si", "4b", 0, 0.5, 0.233]], "relaxed_in": "r²SCAN", "starting_structure": "a calculated one from the Materials Project"}, "ground_state": {"method": "r²SCAN", "program": "dft", "energy_above_hull_meV_per_atom": 5, "magnetic_order": "none"}, "notes_on_the_results": {"notes": ["The mean ε₁ first rises through zero at 0.68 eV, but with an ε₂ of 29 that is too damped to count as a plasmon. The lowest zero that is sharp, or has little loss, is the plasmon at 18.65 eV.", "Up to 8 eV, the mean ε₂ of the transitions between bands has local peaks of 37 at 0.9 eV, 34 at 1.7 eV and 9.8 at 5.6 eV. It is already over 1 at 0.3 eV, the lowest energy that is looked at, so no onset is given. A clear window, in which it stays under 1 just above the plasmon, is looked for only where the plasmon lies under 5 eV.", "At 633 nm, by axis, ε is −3.5 + 31i across c and 9.0 + 14i along c. Depending on the polarisation, it reflects 62% across c and 42% along c, a contrast of 20 points.", "The absorption of a small sphere of it in water has no strong, clear peak between 0.5 and 5 eV, but rises to 55 μm² per μm³ by 5 eV. The sphere's plasmon needs ε₁ near −3.5 and a small ε₂.", "From 2.57 eV to 3.91 eV, ε₁ is negative for one polarisation and positive for another, and that is the widest of several such stretches. But to count as hyperbolic it has to be larger in size than ε₂ in both, and no such range is 0.05 eV wide. Within that stretch it comes nearest at 3.08 eV, where ε is −3.9 + 16i across c and 5.3 + 18i along c."]}, "run_times": {"this_property": ["r²SCAN single point with independent-particle optics (5 atoms, 864 k-points, 36 empty bands): 2.0 min on 4 vCPUs (AMD EPYC)."]}}